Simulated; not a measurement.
{"material": "amorphous SiO₂/largely crystalline HfO₂ with an oxide layer of 75% In and 25% Mg", "family": "dipole layers between amorphous silica and largely crystalline hafnia", "design": {"dopant": "Mg", "codopant": "In", "share": 75}, "added_cations_1e14_per_cm2": {"In": 5.44, "Mg": 1.81}, "method": "Learned potentials made this structure. NEP89 quenched the two films, and PET-MAD relaxed them, and then, with every mass set to 25 u, melted the middle of the stack at 5000 K, held it at 3200 K for 4.5 ps, cooled it to 1400 K in 9 ps and then to 100 K, and relaxed it. r²SCAN at 500 eV (PAW, Γ point, dipole correction) then relaxed it for up to 12 steps, towards 0.12 eV/Å. Atoms tagged 0 stayed where the potentials put them, and those tagged 2 moved as one body. The undoped stacks' and crystalline oxides' values were calculated beforehand in the DFT code, with the same PAW files. A threshold shift is the vacuum step of a blank, which is the same stack with a layer of HfO₂, less this stack's.", "check_against_measurements": "This method missed its check: for six elements, differences between mean shifts were 0.32 V off, where 0.25 was allowed and predicting no change gives 0.44. That supports a large change's direction, and not its size. The other quantities are unchecked. No measured shift was compared for In.", "limits": "There is no silicon channel, gate metal or fixed charge, and the layer was put at the interface by hand. The potentials have no explicit long-range electrostatics. PET-MAD's energies favour large dipoles more than r²SCAN's do, so it probably exaggerates differences between layers. The slab's free faces can set its gap. The melt's height is fixed by an assumed volume for each oxide, which the added thickness mostly repeats.", "note": "This is one small glass. Its step scatters from glass to glass by 0.6 to 1.2 V, depending on the layer, so only the mean of many is a prediction. A state's shares are as the DFT code divides it among the atoms, and another division would give other shares.", "zero_of_the_shifts": "The blank only adds HfO₂ to HfO₂, which should shift nothing, yet its vacuum step lies 0.26 ± 0.05 V from that of the stack with no layer, for an unknown cause. So the zero of these shifts is unsure by about that much, and those from the blank were mostly more negative than the measured ones.", "threshold_shift_of_all_cells_V": {"mean": -0.276, "standard_error": 0.065, "cells": 128, "mean_from_the_stack_with_no_layer": -0.012}, "r2SCAN": {"vacuum_step_hafnia_less_silica_eV": -0.665, "slab_gap_eV": 2.812, "highest_filled_state_shares": {"O": 0.96, "Si": 0.0, "Hf": 0.04, "In": 0.0, "Mg": 0.0}, "lowest_empty_state_shares": {"O": 0.57, "Si": 0.03, "Hf": 0.07, "In": 0.32, "Mg": 0.01}, "threshold_shift_V": -0.905, "largest_force_left_eV_per_angstrom": 0.097, "dopants": {"In": {"effective_coordination_number": 4.55, "oxygen_bond_angstrom": 2.107, "share_of_its_oxygens_on_Si": 0.28, "share_of_its_oxygens_on_Hf": 0.8}, "Mg": {"effective_coordination_number": 4.8, "oxygen_bond_angstrom": 2.062, "share_of_its_oxygens_on_Si": 0.1, "share_of_its_oxygens_on_Hf": 0.9}}, "Si_O_Si_bridges": 44, "oxygens_on_one_Si": 8, "O_O_bonds": 0}, "structure_from_the_learned_potentials": {"cell_angstrom": [10.5, 10.5, 29.0], "elements": "O Si Si O O Si Si O O Si O O O O O O Si Si O O O O O Si O O O O O Si O O Si Si Si O O O O O Si O Si O O Si O Si O O O O O O Si Si Si O Si O Si O O O O O Si Si Si O O O O O O O Hf O O Hf Hf O Hf O Hf O O Hf O O O Hf O O Hf O Hf O O Hf O O O O Hf O O O Hf Hf O O O Hf O Hf O Hf O O O Hf O Hf O Hf O O O Hf O O Hf O O Hf O Hf O O O Hf O O O O In In In In O O O O O Mg O Mg O In In O O", "tags": "0111011010010010000011001111000001011000110100110100011000110100110110001221211212112121121222211112112222122112222121112112211212111221221121221111111111111111111", "positions_angstrom": [[3.617, 1.126, 7.458], [1.346, 1.775, 10.837], [0.152, 4.639, 11.398], [0.71, 5.949, 10.577], [2.63, 7.328, 5.631], [6.226, 6.42, 12.541], [2.312, 0.262, 13.419], [6.095, 4.151, 5.868], [7.874, 6.694, 12.932], [1.507, 3.139, 6.254], [9.418, 0.23, 6.085], [1.969, 8.205, 10.134], [2.141, 4.634, 6.015], [0.182, 6.115, 6.077], [6.038, 2.713, 10.193], [10.441, 2.784, 5.922], [6.279, 2.517, 6.059], [1.749, 6.162, 6.407], [7.219, 9.412, 6.937], [8.988, 1.961, 8.008], [5.972, 9.326, 15.252], [0.824, 3.295, 10.935], [2.459, 2.173, 5.357], [8.832, 9.543, 7.038], [6.152, 4.996, 13.305], [4.258, 8.32, 11.156], [9.165, 7.727, 10.967], [2.263, 6.876, 12.579], [9.32, 8.074, 6.642], [2.61, 7.685, 8.727], [4.846, 8.746, 6.398], [6.202, 2.205, 7.657], [6.778, 5.261, 6.859], [8.957, 7.947, 12.576], [9.443, 6.507, 7.013], [0.125, 1.002, 10.109], [5.805, 0.437, 11.634], [1.699, 2.822, 7.849], [9.465, 6.393, 8.645], [7.808, 2.2, 5.607], [1.004, 6.37, 13.525], [6.028, 6.478, 10.917], [3.26, 8.761, 6.175], [9.997, 2.743, 16.235], [5.09, 1.649, 5.342], [9.194, 1.832, 6.383], [2.692, 1.666, 9.936], [2.657, 8.138, 11.611], [9.324, 9.931, 8.536], [9.094, 4.978, 10.935], [3.969, 6.852, 9.041], [2.619, 8.9, 7.652], [6.53, 4.688, 8.358], [2.374, 9.407, 12.525], [6.812, 1.565, 11.08], [3.077, 2.262, 8.485], [6.088, 8.315, 7.304], [6.265, 6.781, 6.814], [9.664, 6.373, 10.208], [1.767, 1.361, 12.342], [3.602, 1.123, 5.827], [5.416, 7.541, 13.324], [8.343, 5.433, 6.514], [1.749, 6.509, 8.015], [8.262, 9.263, 13.101], [7.987, 0.912, 10.192], [5.746, 3.326, 8.736], [9.258, 0.887, 9.233], [5.118, 7.489, 10.009], [5.972, 8.356, 8.937], [3.092, 10.142, 5.324], [4.138, 3.494, 8.585], [1.3, 0.155, 14.634], [0.281, 7.944, 21.652], [0.329, 9.695, 23.607], [9.537, 9.45, 19.128], [1.695, 9.693, 22.132], [4.178, 2.676, 19.754], [3.911, 9.733, 16.605], [6.944, 2.686, 22.151], [0.25, 7.914, 19.577], [5.533, 0.941, 21.662], [4.9, 0.902, 15.837], [6.78, 2.708, 20.004], [9.536, 4.437, 23.243], [1.489, 9.612, 20.013], [8.388, 9.691, 23.672], [2.7, 2.886, 18.442], [1.504, 4.543, 17.741], [8.055, 4.436, 21.864], [6.554, 4.175, 17.726], [6.944, 6.187, 22.15], [3.131, 9.691, 23.666], [8.39, 6.19, 23.672], [1.695, 2.692, 22.129], [6.874, 10.036, 19.899], [7.81, 6.088, 18.117], [4.9, 3.048, 15.028], [1.391, 7.962, 17.854], [6.947, 9.688, 22.146], [9.068, 4.25, 18.334], [7.03, 8.127, 17.726], [5.574, 2.686, 23.623], [5.528, 4.436, 21.664], [1.694, 6.193, 22.132], [2.81, 7.944, 21.848], [8.912, 10.25, 16.296], [8.059, 7.938, 21.859], [9.534, 7.939, 23.242], [8.186, 2.841, 17.35], [6.702, 5.918, 19.818], [5.53, 7.932, 21.663], [8.389, 2.686, 23.676], [9.536, 0.94, 23.241], [5.575, 6.185, 23.623], [5.565, 4.252, 19.593], [0.279, 4.442, 21.651], [5.562, 1.022, 19.571], [7.798, 3.742, 15.288], [1.582, 6.226, 19.902], [0.331, 2.692, 23.608], [2.743, 9.603, 18.269], [6.628, 1.164, 14.679], [4.277, 4.44, 23.244], [5.574, 9.689, 23.613], [2.666, 6.374, 18.021], [3.967, 4.707, 18.314], [2.812, 0.941, 21.846], [6.358, 0.965, 17.546], [4.277, 7.94, 23.244], [3.685, 2.024, 17.0], [9.374, 6.568, 19.224], [7.907, 9.951, 18.134], [2.808, 4.445, 21.848], [0.33, 6.19, 23.609], [5.199, 8.006, 16.661], [0.283, 0.946, 21.65], [4.279, 0.939, 23.243], [3.999, 7.858, 18.414], [3.934, 0.032, 19.404], [8.061, 0.939, 21.856], [6.606, 3.0, 13.914], [3.132, 2.692, 23.659], [3.132, 6.194, 23.664], [3.869, 0.43, 13.968], [8.9, 1.383, 18.482], [4.897, 4.662, 16.27], [0.147, 4.724, 16.186], [0.112, 0.852, 19.562], [0.192, 0.783, 16.161], [6.336, 6.261, 16.202], [1.312, 5.998, 15.049], [1.226, 2.72, 19.874], [0.389, 4.931, 12.974], [3.798, 6.469, 16.283], [0.143, 4.618, 19.6], [9.102, 6.107, 16.348], [7.779, 10.074, 14.777], [10.304, 7.496, 13.372], [5.405, 9.594, 13.085], [7.803, 5.807, 14.832], [7.49, 2.404, 12.282], [1.436, 0.781, 17.84]]}, "structure_after_r2SCAN": {"cell_angstrom": [10.5, 10.5, 29.0], "elements": "O Si Si O O Si Si O O Si O O O O O O Si Si O O O O O Si O O O O O Si O O Si Si Si O O O O O Si O Si O O Si O Si O O O O O O Si Si Si O Si O Si O O O O O Si Si Si O O O O O O O Hf O O Hf Hf O Hf O Hf O O Hf O O O Hf O O Hf O Hf O O Hf O O O O Hf O O O Hf Hf O O O Hf O Hf O Hf O O O Hf O Hf O Hf O O O Hf O O Hf O O Hf O Hf O O O Hf O O O O In In In In O O O O O Mg O Mg O In In O O", "tags": "0111011010010010000011001111000001011000110100110100011000110100110110001221211212112121121222211112112222122112222121112112211212111221221121221111111111111111111", "positions_angstrom": [[3.617, 1.126, 7.458], [1.341, 1.829, 10.819], [0.284, 4.736, 11.382], [0.825, 6.012, 10.499], [2.63, 7.328, 5.631], [6.306, 6.649, 12.516], [2.402, 0.436, 13.422], [6.095, 4.151, 5.868], [7.931, 7.028, 12.855], [1.507, 3.139, 6.254], [9.418, 0.23, 6.085], [2.01, 8.298, 10.125], [2.141, 4.634, 6.015], [0.182, 6.115, 6.077], [6.057, 2.761, 10.197], [10.441, 2.784, 5.922], [6.279, 2.517, 6.059], [1.749, 6.162, 6.407], [7.219, 9.412, 6.937], [8.988, 1.961, 8.008], [6.155, 9.61, 15.099], [0.842, 3.359, 10.861], [2.459, 2.173, 5.357], [8.832, 9.543, 7.038], [6.305, 5.25, 13.298], [4.316, 8.43, 11.076], [9.342, 7.87, 10.886], [2.389, 7.029, 12.545], [9.32, 8.074, 6.642], [2.61, 7.685, 8.727], [4.846, 8.746, 6.398], [6.202, 2.205, 7.657], [6.778, 5.261, 6.859], [9.141, 8.155, 12.488], [9.443, 6.507, 7.013], [0.13, 1.031, 10.104], [5.893, 0.581, 11.714], [1.699, 2.822, 7.849], [9.465, 6.393, 8.645], [7.808, 2.2, 5.607], [1.16, 6.479, 13.493], [6.059, 6.553, 10.906], [3.26, 8.761, 6.175], [10.134, 2.994, 16.157], [5.09, 1.649, 5.342], [9.194, 1.832, 6.383], [2.696, 1.671, 9.936], [2.748, 8.288, 11.581], [9.324, 9.931, 8.536], [9.209, 5.13, 11.03], [3.969, 6.852, 9.041], [2.619, 8.9, 7.652], [6.53, 4.688, 8.358], [2.614, 9.574, 12.526], [6.889, 1.671, 11.094], [3.077, 2.262, 8.485], [6.088, 8.315, 7.304], [6.265, 6.781, 6.814], [9.77, 6.463, 10.194], [1.733, 1.454, 12.338], [3.602, 1.123, 5.827], [5.438, 7.736, 13.278], [8.343, 5.433, 6.514], [1.749, 6.509, 8.015], [8.627, 9.539, 13.02], [7.998, 0.941, 10.191], [5.746, 3.326, 8.736], [9.265, 0.891, 9.233], [5.119, 7.509, 9.992], [5.972, 8.356, 8.937], [3.092, 10.142, 5.324], [4.138, 3.494, 8.585], [1.414, 0.237, 14.643], [0.492, 8.358, 21.555], [0.54, 10.109, 23.51], [9.73, 9.822, 19.044], [1.906, 10.107, 22.035], [4.374, 3.081, 19.671], [4.162, 10.131, 16.548], [7.155, 3.1, 22.054], [0.457, 8.295, 19.487], [5.744, 1.355, 21.565], [5.107, 1.306, 15.778], [6.978, 3.12, 19.894], [9.747, 4.852, 23.146], [1.694, 10.004, 19.908], [8.599, 10.105, 23.575], [2.897, 3.281, 18.36], [1.67, 4.907, 17.676], [8.266, 4.85, 21.767], [6.723, 4.531, 17.629], [7.155, 6.602, 22.053], [3.342, 10.105, 23.57], [8.601, 6.605, 23.575], [1.906, 3.106, 22.033], [7.06, 10.429, 19.818], [8.009, 6.479, 18.028], [5.13, 3.37, 14.916], [1.567, 8.362, 17.74], [7.158, 10.102, 22.049], [9.28, 4.606, 18.175], [7.199, 8.491, 17.637], [5.785, 3.101, 23.526], [5.74, 4.85, 21.567], [1.905, 6.607, 22.035], [3.021, 8.358, 21.751], [9.05, 10.543, 16.216], [8.27, 8.352, 21.762], [9.745, 8.354, 23.145], [8.323, 3.158, 17.279], [6.912, 6.306, 19.716], [5.741, 8.346, 21.567], [8.6, 3.1, 23.579], [9.747, 1.354, 23.144], [5.786, 6.599, 23.526], [5.746, 4.658, 19.504], [0.49, 4.856, 21.554], [5.756, 1.426, 19.499], [8.047, 4.106, 15.204], [1.791, 6.63, 19.792], [0.542, 3.107, 23.511], [2.949, 9.977, 18.175], [6.882, 1.518, 14.72], [4.488, 4.855, 23.148], [5.784, 10.103, 23.516], [2.807, 6.75, 17.86], [4.142, 5.116, 18.229], [3.024, 1.355, 21.749], [6.571, 1.371, 17.478], [4.488, 8.354, 23.148], [3.92, 2.471, 16.905], [9.588, 6.936, 19.116], [8.095, 10.304, 18.068], [3.019, 4.859, 21.751], [0.541, 6.605, 23.512], [5.381, 8.35, 16.576], [0.494, 1.36, 21.553], [4.49, 1.354, 23.146], [4.165, 8.214, 18.295], [4.123, 0.45, 19.292], [8.272, 1.353, 21.759], [6.857, 3.3, 13.852], [3.343, 3.106, 23.562], [3.343, 6.608, 23.567], [3.945, 0.741, 13.949], [9.094, 1.733, 18.413], [5.079, 4.998, 16.175], [0.225, 4.984, 16.184], [0.326, 1.242, 19.469], [0.338, 1.059, 16.114], [6.512, 6.611, 16.127], [1.473, 6.169, 15.024], [1.426, 3.114, 19.784], [0.644, 5.008, 12.931], [3.981, 6.832, 16.154], [0.341, 5.011, 19.504], [9.298, 6.515, 16.269], [7.968, 10.368, 14.636], [10.417, 7.54, 13.298], [5.336, 9.773, 13.11], [7.992, 6.169, 14.775], [7.629, 2.573, 12.208], [1.658, 1.174, 17.738]]}, "run_times": ["melt and quench of 2 cells with the learned potential PET-MAD, 64 runs (163 atoms): 2,043 to 5,865 s each on 4 vCPUs (AMD EPYC, Intel Xeon).", "r²SCAN relaxation, 128 runs (163 atoms): 87 to 713 s each on 16 vCPUs (AMD EPYC, Intel Xeon).", "HSE06 single point, 4 runs (163 atoms): 634 to 851 s each on 16 vCPUs (AMD EPYC, Intel Xeon)."]}